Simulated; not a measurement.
{"formula": "V2N", "space_group": "P-31m", "property": "dilute substitutional solute", "of": {"solute": "B", "on_the_site_of": "N"}, "method": {"name": "r²SCAN supercell, relaxed in a fixed cell and corrected for its strain", "program": "dft", "known_error": "In pure non-magnetic metals, plain r²SCAN missed 22 measured heats of solution by 0.13 eV on average and up to 0.5, 32 changes of volume by 0.6 Å³ and up to 3.8, with transition metals' the worst, and 18 bindings with a vacancy by 0.07 eV and up to 0.2, and all three heats at saturation were 0.3 to 0.7 eV too high; no compound was checked."}, "notes": ["One atom of B took the place of one of N in a supercell of 72 atoms that repeats every 9.7 Å, and the atoms were relaxed in the fixed cell. Each of two unlike sites was calculated.", "An element's sites are numbered in the order in which the structure lists them."], "structure": {"cell": {"a": 4.874, "c": 4.519}, "sites": [["V", "6k", 0.3371, 0, 0.2455], ["N", "1a", 0, 0, 0], ["N", "2d", "1/3", "2/3", 0.5]], "relaxed_in": "r²SCAN", "starting_structure": "a calculated one from the Materials Project"}, "values": {"replaces": "N", "site": ["N", "2d", "1/3", "2/3", 0.5], "heat_of_solution_from_its_element_eV": -0.99, "chemical_potential_of_the_replaced_atom_for_that_heat_from_its_element_eV": -3.22, "heat_of_solution_at_saturation_eV": 0.95, "change_of_volume_Å3_per_solute_atom": 3.1}, "ground_state": {"method": "r²SCAN", "program": "dft", "energy_above_hull_meV_per_atom": 0, "magnetic_order": "none"}, "notes_on_the_results": {"notes": ["Its heat of solution on N2 is −0.99 eV, counted from α-rhombohedral B (space group R-3m), so dissolving it gives off heat. That is for the growth of the host that favours the solute most, with a chemical potential, counted from the element at 0 K, of −3.22 eV for N, in equilibrium with solid V₈N from the Materials Project. The heat would be −0.85 eV on N1. At saturation the heat on N2 is 0.95 eV, with chemical potentials, counted from the elements at 0 K, of −1.94 eV for B and −3.22 eV for N, in equilibrium with solid V₈N from the Materials Project and solid V₃B₂ from the Materials Project. The higher the heat at saturation, the less dissolves there. The other elements' sites weren't calculated, and may be cheaper.", "With the B on N2, relaxing moves the nearest atoms: 6 V by 0.06 Å outwards. The B stays on the site, and as nearest neighbours has 6 V at 2.04 Å. By the cell's stress and the host's bulk modulus, each atom of B would swell the crystal by 3.1 Å³, or 30% of a mean atom's volume. This state has no moments, and no run started with one on the solute.", "On N1 the B would change the volume by +3.9 Å³, and has 6 V at 2.04 Å.", "No site between the atoms was calculated. Each cell was relaxed again after the B had been pushed 0.3 Å off its place, so that no symmetry could hold it. That gained no more than 0.02 eV. A lower form may still have been missed. Zero-point motion and the entropy of vibrations are left out."]}, "run_times": {"this_property": ["Choice of a supercell: 2 s on 16 vCPUs (AMD EPYC).", "r²SCAN single point, 3 runs (9 atoms, 1,536 k-points): 48 to 49 s each on 4 vCPUs (Intel Xeon), summing to 2.4 min.", "r²SCAN single point, 4 runs (72 atoms): from 30 s (3×3×3 k-mesh, spin-polarised) to 5.0 min (192 k-points) on 16 vCPUs, summing to 7.9 min.", "r²SCAN relaxation in a fixed cell, 6 runs (72 atoms, 3×3×3 k-mesh): from 29 s (4 steps) to 1.7 min (6 steps) on 16 vCPUs, summing to 6.1 min.", "Together these used 3.9 vCPU-hours.", "Its runs, timed or not, include those on the perfect crystal, but not any shared ones behind its elements' energies and its competing phases."]}}